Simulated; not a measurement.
{"formula": "Rb2InMoF6", "space_group": "Fm-3m", "property": "a calculation that gave no result", "of": {"calculation": "magnetocrystalline anisotropy", "settings": {"functional": "r2SCAN", "self-consistent": false}}, "method": {"name": "magnetocrystalline anisotropy, for the crystal as relaxed in r²SCAN+U (U = 2.7 eV on Mo)", "program": "dft"}, "notes": ["The remaining notes are on the crystal's structure and ground state.", "The gap in r²SCAN+U may be too narrow, but a U on Mo or W can also open a gap in a crystal that is really a metal.", "r²SCAN+U can choose the wrong magnetic order, or give one to a crystal that really has none."], "caution": "The crystal's structure or ground state is in some doubt; see the notes after the results.", "structure": {"cell": {"a": 9.225}, "sites": [["Rb", "8c", 0.25, 0.25, 0.25], ["In", "4a", 0, 0, 0], ["Mo", "4b", 0.5, 0.5, 0.5], ["F", "24e", 0.2764, 0, 0]], "relaxed_in": "r²SCAN+U (U = 2.7 eV on Mo)", "starting_structure": "a calculated one from the Alexandria database"}, "ground_state": {"method": "r²SCAN+U", "program": "dft", "energy_above_hull_meV_per_atom": 78, "magnetic_order": "antiferromagnetic"}, "notes_on_the_results": {"notes": ["The anisotropy is not settled, since the spins' response to spin–orbit coupling could not be solved in second variation. Self-consistent runs, which don't need that response, weren't made.", "The remaining notes are on the crystal's structure and ground state.", "The lowest calculated mixture of competing phases rests on the fitted energy of Mo, with which that metal's compounds are usually off by 0.1 eV for each of its atoms, and seldom by over 0.3. Alloys and other metal-rich compounds of Mo are left out in r²SCAN+U, and one of them might lower the mixture."]}, "run_times": {"this_calculation": ["r²SCAN single point with force-theorem magnetic anisotropy, stopped by an error (20 atoms, 36 k-points, spin-polarised): 28 s on 16 vCPUs (Intel Xeon).", "r²SCAN single point (20 atoms, 36 k-points, spin-polarised): 25 s on 4 vCPUs (Intel Xeon).", "pymatgen, Ewald sums of magnetic dipoles: 1 s on 4 vCPUs (AMD EPYC).", "Together these used 9.2 vCPU-minutes."]}}